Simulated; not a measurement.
{"series": "Co in place of W at the grain boundaries of WSi2 (C11b)", "what_changes": "the boundary", "about": "These values are gathered from the members' own records, and the series may have further members that aren't given here. A pair of members is compared in the methods that have both. The methods disagree on it if two put it in opposite orders, each by more than any stated margin, and it's otherwise too close to tell if one is within that margin. Signs are counted likewise. A percentage is null where the mean size is within the margin. Agreement between methods doesn't show that they're right.", "quantities": [{"quantity": "segregation energy, in eV: the guest's lowest form at the boundary less its lowest in the bulk, so negative where it's bound", "methods_and_checks": ["r²SCAN relaxations, from a learned potential's search, with the other methods as single points on those structures, scaled to their own lattices. They're at 0 K, with one guest in a small periodic cell. A guest is kept to its named sort of site, in the bulk too, though it may prefer another. In our tests on 6 cases in conducting compounds, twice the area moved the lowest segregation energy by 0.03 eV on average (3% of the mean size, and at most 0.05 eV), and the change in the work of separation by 0.02 eV on average (2% of the mean size, and at most 0.03 eV). Harder searches on other potentials found a form over 0.05 eV lower, in the bulk or at the boundary, in 1 of 20 random cases, and on the faces in 1 of 20. The wider cells were of NiAl, RuAl and TiN, the searches were in those, ZrN and TaN, and neither had a silicide or an antisite. The perfect crystal's energy, from which a segregation energy counts, is corrected to a cell of 432 sites, by a method's own change there, or else by that of r²SCAN (or RPBE, for RPBE+D4). In MoSi2 and WSi2 a defect's energy can converge slowly with the cell's size. So a weak binding's sign may differ at a lower coverage. Too few measurements could be compared to pass or fail our segregation energies in conducting compounds. Against the only one, a loosely measured free energy in NiAl, r²SCAN bound the guest too strongly, by 438% of the measured size."], "members": [{"member": "(211) twin boundary", "r²SCAN": -0.78, "PBEsol": -0.96, "RPBE": -0.85}, {"member": "(112)[1-10] symmetric tilt boundary", "r²SCAN": -0.52, "PBEsol": -0.68, "RPBE": -0.56}, {"member": "(114)[1-10] symmetric tilt boundary", "r²SCAN": -1.81, "PBEsol": -1.82, "RPBE": -1.68}], "agreement": {"margin": 0.05, "PBEsol against r²SCAN": {"on_each_member's_sign": {"agree": 3, "disagree": 0}, "on_each_pair's_order": {"agree": 3, "disagree": 0}, "mean_difference": -0.117, "mean_absolute_difference_as_percent_of_the_mean_size": 11.3, "mean_absolute_difference_in_changes_between_members_as_percent_of_their_mean_size": 13.2}, "RPBE against r²SCAN": {"on_each_member's_sign": {"agree": 3, "disagree": 0}, "on_each_pair's_order": {"agree": 3, "disagree": 0}, "mean_difference": 0.00667, "mean_absolute_difference_as_percent_of_the_mean_size": 7.7, "mean_absolute_difference_in_changes_between_members_as_percent_of_their_mean_size": 15.5}}}, {"quantity": "change in the ideal work of separation, in eV for each guest, when the boundary is parted into two free faces, with the guest in its lowest form on or just under either face", "methods_and_checks": ["r²SCAN relaxations, from a learned potential's search, with the other methods as single points on those structures, scaled to their own lattices. They're at 0 K, with one guest in a small periodic cell. A guest is kept to its named sort of site, in the bulk too, though it may prefer another. In our tests on 6 cases in conducting compounds, twice the area moved the lowest segregation energy by 0.03 eV on average (3% of the mean size, and at most 0.05 eV), and the change in the work of separation by 0.02 eV on average (2% of the mean size, and at most 0.03 eV). Harder searches on other potentials found a form over 0.05 eV lower, in the bulk or at the boundary, in 1 of 20 random cases, and on the faces in 1 of 20. The wider cells were of NiAl, RuAl and TiN, the searches were in those, ZrN and TaN, and neither had a silicide or an antisite. Too few measurements could be compared to pass or fail our changes to cohesion in conducting compounds. r²SCAN had the right sign for 0 of 2 guests that mechanical tests find to strengthen NiAl's boundaries, or for 2 of 2 with the guest left where the cut finds it. No other compound was checked."], "members": [{"member": "(211) twin boundary", "r²SCAN": -1.6, "PBEsol": -1.53, "RPBE": -1.37}, {"member": "(112)[1-10] symmetric tilt boundary", "r²SCAN": -1.3, "PBEsol": -1.35, "RPBE": -1.22}, {"member": "(114)[1-10] symmetric tilt boundary", "r²SCAN": -0.28, "PBEsol": -0.4, "RPBE": -0.29}], "agreement": {"margin": 0.05, "PBEsol against r²SCAN": {"on_each_member's_sign": {"agree": 3, "disagree": 0}, "on_each_pair's_order": {"agree": 3, "disagree": 0}, "mean_difference": -0.0333, "mean_absolute_difference_as_percent_of_the_mean_size": 7.5, "mean_absolute_difference_in_changes_between_members_as_percent_of_their_mean_size": 14.4}, "RPBE against r²SCAN": {"on_each_member's_sign": {"agree": 3, "disagree": 0}, "on_each_pair's_order": {"agree": 3, "disagree": 0}, "mean_difference": 0.1, "mean_absolute_difference_as_percent_of_the_mean_size": 10.1, "mean_absolute_difference_in_changes_between_members_as_percent_of_their_mean_size": 18.2}}}]}